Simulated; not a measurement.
{"formula": "PbCuAsS3", "space_group": "Pmn2_1", "property": "the electronic and static permittivities, Born charges and optical vibrations at Γ", "method": {"name": "the dielectric response, starting from the crystal as relaxed in r²SCAN+D4", "program": "our DFT code", "run_in": "r²SCAN+D4", "as_run": ["Our DFT code calculated the response to a field by perturbation theory in r²SCAN, and the vibrations at Γ from displacements in r²SCAN+D4, for the relaxed crystal."], "by_quantity": ["birefringence: r²SCAN, of the electrons alone, at long wavelengths; in size", "electronic permittivity: r²SCAN", "refractive index: r²SCAN, of the electrons alone, at long wavelengths"], "in_general": "Perturbation theory gives the electronic permittivity and, except in most magnets, the Born charges. Where it can't take the ground state's functional, another stands in. Harmonic vibrations give the ions' part. Against measurements, r²SCAN's electronic permittivity was typically 5% off (HSE06's 2%), at worst 31% high or 66% low, and the top frequency 3%. Across 120 crystals, r²SCAN's static permittivity was typically 4% off below 20, and 21% above. Our DFT code gives the electrons' response and force constants. A repeat uses VASP. Our own scripts take slopes where runs give only forces or Berry phases, impose symmetry and sum rules, find the modes, and apply Gonze and Lee's formulas."}, "notes": ["Our DFT code calculated the response to a field by perturbation theory in r²SCAN, and the vibrations at Γ from displacements in r²SCAN+D4, for the relaxed crystal."], "caution": "Some of these results are doubtful; see the notes after them.", "structure": {"cell": {"a": 7.601, "b": 8.128, "c": 8.824}, "sites": [["Pb", "2a", 0, 0.0527, 0], ["Pb", "2a", 0, 0.4192, 0.3076], ["Cu", "4b", 0.2404, 0.2256, 0.733], ["As", "2a", 0, 0.0001, 0.4684], ["As", "2a", 0, 0.5657, 0.8809], ["S", "2a", 0, 0.2478, 0.586], ["S", "2a", 0, 0.7207, 0.0993], ["S", "4b", 0.2249, 0.0485, 0.3035], ["S", "4b", 0.2284, 0.3953, 0.9424]], "relaxed_in": "r²SCAN+D4", "starting_structure": "a measured one from the Crystallography Open Database"}, "values": {"electronic_permittivity": "8.59 (in r²SCAN)", "static_permittivity": 18.8, "refractive_index": "2.931 (in r²SCAN)", "birefringence": "0.089 (in r²SCAN)", "lowest_optical_vibration_at_Γ_in_cm⁻¹": 40, "highest_vibration_at_Γ_without_the_longitudinal_shift_in_cm⁻¹": 370, "highest_vibration_at_Γ_with_the_longitudinal_shift_in_cm⁻¹": 371}, "notes_on_the_results": {"notes": ["Electronic permittivity ε∞, with the ions held: 8.69 along a, 8.80 along b and 8.28 along c, with a mean of 8.59. Well below the gap and above the vibrations, the mean gives a refractive index of 2.931, and the birefringence is 0.089. In r²SCAN, whose gaps are usually too narrow, the least direct gap is only 1.07 eV, and spin–orbit coupling is left out, so the index and the figures that follow from it may be far off.", "Born charges in e, as means over directions, with their range over an element's sites: Pb +3.45 to +4.06, Cu +0.38, As +1.77 to +1.97, S −2.29 to −1.53.", "Static permittivity, with the ions free and the cell held: 20.2 along a, 19.9 along b and 16.2 along c, with a mean of 18.8. Of the 10.2 that the ions add to the mean, 2.55 comes from the vibration at 129 cm⁻¹ (kinetic energy 88% S), 1.53 from that at 56 cm⁻¹ (70% Pb and 13% Cu) and 1.11 from that at 62 cm⁻¹ (47% Pb, 23% Cu, 18% As and 12% S). The lowest vibration that adds 0.1 or more is at 49 cm⁻¹ (92% Pb), and adds 0.25. The polar vibrations' mean frequency, weighted by what each adds and taken over inverse squares, is 82 cm⁻¹.", "Optical vibrations at Γ, without the longitudinal shift, run from 40 to 370 cm⁻¹, and number 69. The lowest one's kinetic energy is 81% Pb and 10% As, and the highest one's 75% S and 25% As. With the field that a long polar wave brings, the highest frequency in any direction is 371 cm⁻¹."], "on_the_method": {"caveats": ["In r²SCAN, whose gaps are usually too narrow, the least direct gap is only 1.07 eV, and spin–orbit coupling is left out, so the index and the figures that follow from it may be far off."]}}, "run_times": {"this_calculation": ["Our DFT code, r²SCAN+D4 finite-difference Γ-point phonons with their ground state (24 atoms, 54 k-points): 18 min on 16 vCPUs (AMD EPYC).", "Our DFT code, r²SCAN DFPT permittivity and Born charges with their ground state (24 atoms, 54 k-points, 360-point k-mesh for the field's response in a reduced basis): 17 min on 32 vCPUs (Intel Xeon).", "Together these used 14 vCPU-hours."]}}